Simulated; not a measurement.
{"formula": "LaCuO2", "space_group": "R-3m", "property": "point defect", "of": {"defect": "Mg on Cu's site"}, "method": {"name": "r²SCAN supercell at one k-point, searched from several starting structures in PBEsol, relaxed in VASP, given its energies by single points in our DFT code, corrected for its size, and set against HSE06's band edges", "program": "VASP 6.6.1 for the supercells' structures, with our DFT code for their energies, our DFT code for the band edges and the permittivity, and pydefect 0.10.1 for the correction", "known_error": "Twenty donors' levels were 0.15 eV from measured ones on average, but the seven deeper than 0.1 eV were 0.4 off and the worst 1.4; formation energies were 0.5 eV off for Schottky and Frenkel pairs, nearly all in halides, and a like calculation of neutral oxygen vacancies was 0.8 eV off. All those tests but the oxygen vacancies' had VASP's energies for the supercells, and not our DFT code's. The cells weren't relaxed again in our DFT code, which would usually change the energies only slightly. A capture's relaxation and emission peak are more sensitive to that."}, "notes": ["Charges from +1 to −3 were calculated, in a supercell of 48 atoms whose images lie 9.8 Å apart. There, at one mean-value k-point, away from Γ, VASP relaxed 13 defect structures with PBEsol, and then, with r²SCAN, the best at each charge that the defect held. A relaxation stops, often at its first step in the second functional, once it is predicted to gain under 4 meV more in the first or 8 meV in the second, and that gain is counted. One that runs out of steps may have up to 50 meV left. The size correction (after Kumagai and Oba) uses a static permittivity of 8.3 to 14.2 by axis.", "O₂ is taken as no richer than at 1000 K and 1 bar, and all else is at 0 K.", "The remaining notes are on the crystal's structure and ground state.", "r²SCAN binds monovalent Cu in oxides too weakly against divalent Cu and the metal, by about 0.1 eV for each Cu atom in our test against measurement. So it makes Cu₂O unstable against CuO and Cu, though the real one is stable.", "r²SCAN puts Cu's and Ag's filled d levels too high, so such a compound's gap is typically 0.8 to 1.5 eV too narrow, and can close."], "caution": "Some of these results are doubtful; see the notes after them.", "structure": {"cell": {"a": 3.853, "c": 16.889}, "sites": [["La", "3a", 0, 0, 0], ["Cu", "3b", 0, 0, 0.5], ["O", "6c", 0, 0, 0.3937]], "relaxed_in": "r²SCAN", "starting_structure": "a measured one from the Crystallography Open Database"}, "values": {"host_band_gap_eV": 3.87, "stable_charges": [1, 0, -1], "further_charges_may_be_stable": true, "transition_levels": [{"charges": "+1/0", "above_valence_band_eV": 2.7, "below_conduction_band_eV": 1.17}, {"charges": "0/-1", "above_valence_band_eV": 2.93, "below_conduction_band_eV": 0.94}], "formation_energy_with_fermi_level_at_valence_band_top_eV": {"+1": 0.84, "0": 3.54, "-1": 6.48}, "formation_energy_with_fermi_level_in_mid_gap_eV": 2.78, "growth_for_these_energies": {"favours_the_defect": "most", "chemical_potentials_from_elements_at_0_K_eV": {"Mg": -4.3, "Cu": 0.0}, "in_equilibrium_with": ["the phases into which the crystal would decompose, in its place", "elemental Cu", "solid MgO from the Materials Project", "solid La₄CuO₇ from Alexandria"]}, "unpaired_electrons": {"+1": 0, "0": 1, "-1": 0}, "capture_of_a_carrier": {"charge_before": 0, "captures": "hole", "zero_phonon_line_eV": 2.7, "relaxation_energy_eV": 0.54, "mean_phonon_energy_meV": 58, "huang_rhys_factor": null, "classical_barrier_to_nonradiative_capture_eV": null, "emission_peak_if_radiative_eV": 2.16, "emission_width_at_300_K_eV": 0.46}}, "ground_state": {"method": "r²SCAN", "program": "our DFT code", "energy_above_hull_meV_per_atom": 19, "magnetic_order": "none"}, "notes_on_the_results": {"notes": ["Aligned by the mean electrostatic potential, HSE06's valence-band top lies 0.89 eV below r²SCAN's, and its conduction-band bottom 0.22 eV above r²SCAN's, whose gap is 2.75 eV with the supercell's settings. Unless it is said below, a deep level stays put while those edges move, so its depth changes by that edge's shift.", "The formation energies and levels are from single points in our DFT code with r²SCAN, at the same k-point, on the structures that VASP relaxed: the perfect cell's and the defect's at charges of +1, 0, −1, −2 and −3. The elements' energies are our DFT code's too, as the chemical potentials are. The structures, the spins, the orbitals that decide which states count and the relaxation that follows a capture are VASP's. So are r²SCAN's own gap and band edges above, and the energy by which the perfect crystal traps a carrier, which therefore compares only roughly with the energies here.", "At a charge of +1, it has 2 O at 1.84 Å, where Cu had 2 O at 1.79 Å. At a charge of 0, with one unpaired electron and 49% of the atoms' spin on two Cu and one Mg, it has 2 O at 1.90 Å, where Cu had 2 O at 1.79 Å, and lies 0.7 Å off the site. At a charge of −1, it has 2 O at 1.91 Å, where Cu had 2 O at 1.79 Å, and lies 0.6 Å off the site, and 2 Cu atoms have moved 0.8 Å towards the defect's site. At a charge of −3, it has 2 O at 1.94 Å, where Cu had 2 O at 1.79 Å, and lies 0.5 Å off the site, and 3 Cu atoms have moved 0.9 to 1.0 Å towards the defect's site.", "These energies put the crystal 19 meV per atom above its competing phases of other formulas, which is within the functional's error, so it is taken as level with them, which narrows the chemical potentials' range or fixes them.", "At a charge of 0 the defect can capture a hole from the valence-band top, which frees 2.70 eV. The atoms then move, and give 0.54 eV to phonons, so the emission peaks at 2.16 eV. Of that relaxation, 0.25 eV is the correction for the cell's size, mostly for the ions' polarisation beyond it. The motion and its forces are only those within the cell. By the forces that set off that motion, the phonons' mean energy is 58 meV. That makes the band 0.42 eV wide at half its height in the cold, and 0.46 eV at 300 K. The classical barrier to capture and the Huang–Rhys factor are too sensitive to the small forces that were left on the initial structure to be given. Any error in HSE06's gap passes into these energies. Stiff modes rule the phonons' mean energy, and far softer ones may rule the atoms' motion, so a Huang–Rhys factor made from that energy couldn't be trusted. The hole is taken from its band's edge, though by this method it first traps itself in this crystal, by 0.42 eV, which would lower the zero-phonon line by as much. In our tests in GaN, this method's emission peaks were 0.15 to 0.9 eV too low.", "Much of the conduction-band bottom lies on La, whose 4f levels r²SCAN misplaces, so the defect's levels are less sure than usual.", "The last two electrons at a charge of −3 were also put into the perfect crystal, with their distortion, and relaxed as the defect was. That test has VASP's energies. Their level there is 3.53 eV above the valence-band top. The defect's own level can't be set directly against that, since its size correction puts the whole charge at the guest. With the guest and the pair corrected as two point charges instead, the defect binds each electron 0.07 eV less deeply than the perfect crystal does. The crystal may also hold a deeper pair of another kind, which wasn't sought.", "At a charge of −3 the last two electrons are bound hardly more deeply, if at all, than a pair that the perfect crystal holds by itself. So they may well be the host's, and that charge isn't counted. Whether a charge more negative than −1 is stable isn't known, since that turns on an energy that this method can't give.", "These numbers aren't settled, and are only for information. With the Fermi level at the valence-band top, the formation energy came out at 10.16 eV at a charge of −2 and 13.64 eV at −3. Counted from the valence-band top, the runs put the level (−1/−3) at 3.58 eV.", "The charge 0 is stable by only 0.12 eV, which is within this method's error, so it may not be stable at all. This Mg has its usual valence at a charge of +1, so at −3 the last electrons may be trapped on the host's atoms beside it. Only the nearest neighbours are listed, so longer bonds may be left out. HSE06 often makes so wide a gap too narrow, by a few tenths of an eV or, in the widest, by over 2 eV, so levels may lie further from one edge or both than is given, and one just inside the true gap may be missed. The edges' error also passes into the formation energies of charged states, and of those with a shallow or localised carrier."]}, "run_times": {"this_property": ["Our DFT code, r²SCAN single point, 7 runs: from 6 s (4 atoms, 196 k-points) to 36 s (48 atoms, 1 k-point, spin-polarised, charged cell) on 4 vCPUs, summing to 2.4 min.", "Our DFT code, HSE06 single point with band energies (4 atoms, 196 k-points, bands at 1 k-point): 17 s on 16 vCPUs (AMD EPYC).", "Our DFT code, r²SCAN single point with band energies (4 atoms, 256 k-points, bands at 4 k-points): 6 s on 4 vCPUs (AMD EPYC).", "Our DFT code, r²SCAN DFPT Γ-point phonons, permittivity and Born charges with their ground state (4 atoms, 196 k-points, further k-points of its own for the field's response): 22 s on 4 vCPUs (AMD EPYC).", "pydefect, finite-size charge corrections, 19 runs: 2 to 4 s each on 4 vCPUs (AMD EPYC), summing to 45 s.", "Its runs, timed or not, include those on the perfect crystal, and any on an element, but not those behind its hull of competing phases."]}}